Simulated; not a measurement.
{"formula": "Tl2AgAlCl6", "space_group": "P-3m1", "property": "refractive index and optical absorption", "method": {"name": "r²SCAN+rVV10 by independent particles, moved to HSE06's gap, without excitons, local fields, phonons or spin–orbit coupling", "program": "dft", "known_error": "In our tests on 54 crystals with direct gaps over 1.2 eV, it missed the refractive index measured below the gap by 3% on average, while Abbe numbers were about a quarter too high, and absorption near the edge was often only half the measured."}, "notes": ["If p, d or f levels of Tl form a band edge, spin–orbit coupling mixes them, which can brighten a weak or forbidden transition, though not one that parity forbids.", "The onsets share the error of HSE06's gap. In our tests on ten halides of Tl or Pb, HSE06 without spin–orbit coupling missed the measured gap by 0.3 eV on average, either way.", "In our tests on five halides of Tl or Pb, HSE06's gap with the coupling was 0.4 to 1.0 eV narrower than the measured one.", "The remaining notes are on the crystal's structure and ground state.", "r²SCAN+rVV10 puts Cu's and Ag's filled d levels too high, so such a compound's gap is typically 1 to 2 eV too narrow, and can close.", "With spin–orbit coupling a gap in r²SCAN+rVV10 is usually too narrow, so it needn't be nearer the real one than the gap without."], "caution": "Some of these results are doubtful; see the notes after them.", "values": {"refractive_index_at_long_wavelengths": 1.91, "electronic_permittivity": 3.64, "refractive_index_at_589_nm": 1.95, "refractive_index_at_589_nm_by_polarisation": {"across c": 1.95, "along c": 1.96}, "birefringence_at_long_wavelengths": 0.013, "birefringence_at_589_nm": 0.015, "abbe_number": 30, "onset_of_direct_absorption_at_1_per_μm_eV": 4.86, "onset_above_band_gap_eV": 0.23, "onset_of_direct_absorption_at_10_per_μm_eV": 5.11, "direct_absorption_at_589_nm_per_μm": 0, "efficiency_of_an_ideal_solar_cell_0.5_μm_thick_by_direct_absorption_percent": 0.0}, "structure": {"cell": {"a": 6.838, "c": 6.527}, "sites": [["Tl", "2d", "1/3", "2/3", 0.3188], ["Ag", "1a", 0, 0, 0], ["Al", "1b", 0, 0, 0.5], ["Cl", "6i", 0.1614, 0.8386, 0.7059]], "relaxed_in": "r²SCAN+rVV10", "starting_structure": "a calculated one from the Alexandria database"}, "ground_state": {"method": "r²SCAN+rVV10", "program": "dft", "energy_above_hull_meV_per_atom": 39, "magnetic_order": "none"}, "notes_on_the_results": {"notes": ["Every transition is moved up by 0.98 eV, which makes the least direct gap 4.65 eV, as in HSE06. The band gap in HSE06 is 4.62 eV, and without phonons nothing is absorbed between the two.", "The transition across r²SCAN+rVV10's least direct gap, at Γ, is forbidden or nearly so: its Kane energy 2|p|²/m is under 0.01 eV. The first transition at that point whose mean Kane energy is 1 eV or more lies 1.32 eV higher.", "The polarisations' onsets lie close together: their spread, from where one reaches 1 per μm to where all do, is 0.04 eV.", "Up to 12 eV, the mean ε₂, smoothed by 0.1 eV, has peaks of 3.5 at 6.0 eV, 4.7 at 8.2 eV and 4.8 at 11.3 eV.", "Spin–orbit coupling, which is left out, narrows the least direct gap by 0.26 eV, and may move the onsets by as much."]}, "run_times": {"this_property": ["HSE06 single point with band energies (10 atoms, 3×3×3 k-mesh, bands at 4 k-points): 25 s on 16 vCPUs (Intel Xeon).", "r²SCAN+rVV10 single point with independent-particle optics (10 atoms, 80 k-points, 93 bands, k·p interpolation between the k-points): 54 s on 4 vCPUs (Intel Xeon).", "r²SCAN+rVV10 single point with independent-particle optics (10 atoms, 80 k-points, 1 k-point for the optics, 24 empty bands): 27 s on 4 vCPUs (Intel Xeon).", "Together these used 12 vCPU-minutes."]}}